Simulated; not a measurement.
{"formula": "FeMoO4", "space_group": "P2_1/c", "property": "electric field gradients and quadrupole couplings", "method": {"name": "r²SCAN+U (U = 2.5 eV on Fe and 2.7 eV on Mo)", "program": "dft", "known_error": "In our tests on 74 crystals, none a known magnet or with a U, 83 quadrupole couplings lay typically 10% from the measured ones, but small ones can be far off, and in four salts with nearly degenerate d orbitals Fe's Mössbauer splittings were mostly 1.6 to 3 times too large."}, "notes": ["The gradients are for atoms at rest. Vzz is the tensor's principal value of largest size. A coupling is the size of eQVzz/h, for the isotope's tabulated quadrupole moment Q (Stone, IAEA, INDC(NDS)-0833, 2021). A site's number counts its element's sites in the structure's order.", "The gradients are those of the magnetic state, whose order, uneven filling of the orbitals or slight distortion can give a site a gradient or an asymmetry that the structure's symmetry forbids. Where it makes a site's atoms differ, the largest is given. An NQR line leaves out the hyperfine field of that order, which would split it.", "The remaining notes are on the crystal's structure and ground state.", "In our tests on oxides, the gap in r²SCAN with a U missed measured ones by 0.5 eV on average, and was about as often too wide as too narrow.", "r²SCAN+U can choose the wrong magnetic order, or give one to a crystal that really has none."], "caution": "The crystal's structure or ground state is in some doubt; see the notes after the results.", "values": {"sites": {"Fe": {"Vzz_1e21_V_per_m2": 17.5, "asymmetry": 0.2}, "Mo": {"Vzz_1e21_V_per_m2": 4.39, "asymmetry": 0.71, "isotope": "95Mo", "quadrupole_coupling_size_MHz": 2.33, "highest_NQR_line_MHz": 0.648}, "O1": {"Vzz_1e21_V_per_m2": -3.77, "asymmetry": 0.73, "isotope": "17O", "quadrupole_coupling_size_MHz": 2.33, "highest_NQR_line_MHz": 0.645}, "O2": {"Vzz_1e21_V_per_m2": 3.02, "asymmetry": 0.18, "Vzz_axis": "at 19° to its shortest bond (to Mo)", "isotope": "17O", "quadrupole_coupling_size_MHz": 1.87, "highest_NQR_line_MHz": 0.557}, "O3": {"Vzz_1e21_V_per_m2": 3.51, "asymmetry": 0.5, "isotope": "17O", "quadrupole_coupling_size_MHz": 2.17, "highest_NQR_line_MHz": 0.625}, "O4": {"Vzz_1e21_V_per_m2": 3.33, "asymmetry": 0.61, "Vzz_axis": "towards a neighbouring Mo", "isotope": "17O", "quadrupole_coupling_size_MHz": 2.06, "highest_NQR_line_MHz": 0.581}}}, "structure": {"cell": {"a": 5.48, "b": 8.61, "c": 8.156, "beta": 122.52}, "sites": [["Fe", "4e", 0.1536, 0.0487, 0.3839], ["Mo", "4e", 0.3567, 0.6895, 0.6044], ["O", "4e", 0.1338, 0.6396, 0.0409], ["O", "4e", 0.1945, 0.5638, 0.4049], ["O", "4e", 0.3006, 0.25, 0.8393], ["O", "4e", 0.3991, 0.5938, 0.8129]], "relaxed_in": "r²SCAN+U (U = 2.5 eV on Fe and 2.7 eV on Mo)", "starting_structure": "a calculated one from the Alexandria database"}, "ground_state": {"method": "r²SCAN+U", "program": "dft", "energy_above_hull_meV_per_atom": 34, "magnetic_order": "antiferromagnetic"}, "notes_on_the_results": {"notes": ["By Löwdin's projections, O1's p orbital along the axis of Vzz holds 1.71 electrons, and the two across it 1.63 each on average; O3's p orbital along the axis of Vzz holds 1.56 electrons, and the two across it 1.66 each on average; O4's p orbital along the axis of Vzz holds 1.57 electrons, and the two across it 1.69 each on average. These counts move charge from anions to cations, so they compare only between sites with like neighbours, and to about 0.03 electron. In our tests an imbalance of under 0.2 electron followed the gradient poorly.", "The remaining notes are on the crystal's structure and ground state.", "Another structure of this formula, one built by analogy with a form of MnMoO₄, in space group P2/c, lies 26 meV per atom below the crystal.", "Another structure of this formula, one from the Materials Project in space group P-1, lies 14 meV per atom below the crystal.", "The electrons with a U may settle in several states, and this is the lowest that a search found in this cell."]}, "run_times": {"this_property": ["r²SCAN+U single point with electric field gradients (48 atoms, 60 k-points, spin-polarised): 4.2 min on 16 vCPUs (Intel Xeon).", "r²SCAN+U single point (48 atoms, 60 k-points, spin-polarised): 5.4 min on 16 vCPUs (Intel Xeon).", "Together these used 2.6 vCPU-hours."]}}